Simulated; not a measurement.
{"formula": "Ba4SnF10", "space_group": "I4/m", "property": "band gap under pressure", "method": {"name": "r²SCAN, from cells of slightly less and more volume with the shape and atoms relaxed, at 0 K", "program": "dft", "known_error": "In our tests of r²SCAN on nine mostly stiff crystals without moments, the gap's dE/d ln V was on average 1.0 eV from the measured one and its dE/dP 7 meV per GPa, though a soft crystal's error per GPa can be many times that."}, "notes": ["The slopes leave out spin–orbit coupling, which can change them.", "The remaining notes are on the crystal's structure and ground state.", "The gap of a halide in r²SCAN is typically 25 to 35% too narrow, by our tests."], "structure": {"cell": {"a": 9.671, "c": 6.123}, "sites": [["Ba", "8h", 0.2023, 0.3993, 0], ["Sn", "2a", 0, 0, 0], ["F", "4d", 0, 0.5, 0.25], ["F", "16i", 0.097, 0.1936, 0.2411]], "relaxed_in": "r²SCAN", "starting_structure": "a calculated one from the Alexandria database"}, "values": {"gap_slope_with_pressure_meV_per_GPa": -18.0, "gap_slope_with_log_volume_eV": 1.16, "least_direct_gap_slope_with_log_volume_eV": 1.0, "hydrostatic_bulk_modulus_GPa": 64.1}, "ground_state": {"method": "r²SCAN", "program": "dft", "energy_above_hull_meV_per_atom": 53, "band_gap_eV": 5.09, "band_gap_with_spin_orbit_eV": 5.03, "magnetic_order": "none"}, "notes_on_the_results": {"notes": ["With 2% less and more volume (steps of 0.02 in ln V), and the shape and atoms relaxed, the pressure changes by +1.34 and −1.22 GPa, which is a bulk modulus of 64.1 GPa. Each 1% of volume changes a by 0.34% and c by 0.33%.", "The r²SCAN gap changes by −25 meV when squeezed and by +21 meV when stretched, so dE/d ln V is 1.16 eV and dE/dP is −18.0 meV per GPa.", "The least direct gap changes by −22 meV when squeezed and by +18 meV when stretched, so its dE/d ln V is 1.00 eV and its dE/dP is −15.7 meV per GPa."]}, "run_times": {"this_property": ["r²SCAN relaxation in a fixed cell, 5 runs (15 atoms, 160 k-points): from 6 s (1 step) to 12 s (3 steps) on 16 vCPUs (AMD EPYC), summing to 45 s.", "r²SCAN single point with band energies, 3 runs (15 atoms, 32 k-points, bands at 39 k-points): 14 to 16 s each on 4 vCPUs (AMD EPYC), summing to 46 s.", "Together these used 15 vCPU-minutes."]}}